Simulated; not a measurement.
{"formula": "Ag3Hg2In3Te8", "space_group": "P-4", "property": "orbital make-up of the electronic states", "method": {"name": "r²SCAN+rVV10, with Löwdin's projections of the states", "program": "our DFT code", "known_error": "In our tests on 61 crystals, our DFT code and VASP agreed within 0.05 eV on a centre and 1 point on a share nine times in ten, but another choice of orbitals often changes a share by 10 to 60% of itself, and typically moves a centre by 0.1 eV, or by 0.3 for an early metal's d and 0.7 for a metal's p."}, "notes": ["Our DFT code projects the states on free atoms' orbitals, made orthogonal by Löwdin's method, and our own script averages over energy, so counts and shares are approximate.", "A shell's centre is the mean energy of the middle 80% of its filled states, over all its element's atoms, and its marks are the means around their 10% and 90% points. Its count includes its share of the bonds, so a formally empty shell has one too.", "Energies are from the valence-band top, and states are counted down to −12 eV, or −17 for Hg 5d, In 5s, In 5p, Te 5s and Te 5p. A shell may have gaps between its marks, so its centre is a mean and needn't be a level. Weight in a distant band can pull a mark far out, and the centre too.", "The shares of the highest filled and the lowest empty state are means over any states that are degenerate with them. Those within 0.3 eV can differ, since a flatter band nearby can outweigh that state.", "The rest of the states lies in shells that aren't named, such as most elements' outer s, or in no orbital, as between the atoms. Most metals' empty p shells aren't projected on, so their neighbours' counts and shares take in part of that weight.", "These states are calculated without spin–orbit coupling, which would split Hg 5d, In 5p and Te 5p, and could mix or swap the make-up of the band edges.", "The remaining notes are on the crystal's structure and ground state.", "The ground state's band edges weren't searched for again with spin–orbit coupling, so its gap with that may be too wide. The ground state's two gaps alone don't show whether spin–orbit coupling has inverted the bands.", "r²SCAN+rVV10 puts Cu's and Ag's filled d levels too high, so such a compound's gap is typically 0.6 to 1.1 eV too narrow, and can close.", "With spin–orbit coupling a gap in r²SCAN+rVV10 is usually too narrow, unless the bands are inverted, so it needn't be nearer the real one than the gap without."], "caution": "Some of these results are doubtful; see the notes after them.", "values": {"filled_shells": {"Ag 4d": {"electrons_per_atom": 9.9, "centre_eV": -3.89, "lower_mark_eV": -4.5, "upper_mark_eV": -2.1}, "Hg 5d": {"electrons_per_atom": 10.0, "centre_eV": -7.08, "lower_mark_eV": -7.3, "upper_mark_eV": -6.4}, "In 5s": {"electrons_per_atom": 1.1, "centre_eV": -6.27, "lower_mark_eV": -11.6, "upper_mark_eV": -3.5}, "In 5p": {"electrons_per_atom": 1.7, "centre_eV": null, "lower_mark_eV": null, "upper_mark_eV": -1.6}, "Te 5s": {"electrons_per_atom": 1.8, "centre_eV": -11.32, "lower_mark_eV": -11.8, "upper_mark_eV": -7.7}, "Te 5p": {"electrons_per_atom": 4.6, "centre_eV": -2.62, "lower_mark_eV": -5.4, "upper_mark_eV": -0.8}}, "shares_within_0.3_eV_of_the_valence_band_top_percent": {"Te 5p": 81, "Ag 4d": 13, "Hg 5d": 2, "In 5p": 1, "the rest": 3}, "shares_within_0.3_eV_of_the_conduction_band_bottom_percent": {"Te 5p": 25, "In 5s": 21, "Te 5s": 20, "Ag 4d": 1, "the rest": 32}, "shares_of_the_highest_filled_state_percent": {"Te 5p": 83, "Ag 4d": 13, "Hg 5d": 2, "the rest": 2}, "shares_of_the_lowest_empty_state_percent": {"Te 5s": 24, "In 5s": 24, "Te 5p": 14, "the rest": 37}}, "structure": {"cell": {"a": 6.488, "c": 12.83}, "sites": [["Ag", "1a", 0, 0, 0], ["Ag", "2g", 0, 0.5, 0.2454], ["Hg", "1b", 0, 0, 0.5], ["Hg", "1d", 0.5, 0.5, 0.5], ["In", "1c", 0.5, 0.5, 0], ["In", "2g", 0, 0.5, 0.7504], ["Te", "4h", 0.2463, 0.2478, 0.1237], ["Te", "4h", 0.2452, 0.747, 0.3711]], "relaxed_in": "r²SCAN+rVV10", "starting_structure": "a calculated one from the Materials Project"}, "ground_state": {"method": "r²SCAN+rVV10", "program": "our DFT code", "energy_above_hull_meV_per_atom": 3, "magnetic_order": "none"}, "notes_on_the_results": {"notes": ["Part of In 5p lies far down, among the s bands, which pull its lower mark down to −11.3 eV, and can pull its centre too, which comes out at −4.71 eV, so neither is given as a value.", "At the conduction-band bottom the band is so light that few k-points lie near it, so the shares within 0.3 eV of it may be off by 10 points."]}, "run_times": {"this_property": ["Our DFT code, r²SCAN+rVV10 single point with density of states (16 atoms, 75 k-points, 405-point k-mesh for the density of states): 94 s on 16 vCPUs (AMD EPYC)."]}}